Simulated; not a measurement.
{"formula": "K2Li2ZrO4", "space_group": "C2/m", "property": "Bader charges", "method": {"name": "r²SCAN, with Bader's analysis of the density", "program": "our DFT code", "known_error": "In our tests on over 100 crystals, our DFT code's and VASP's mean charges of an element differed by 0.01 e in the median, and by about 0.3 e at most, in perchlorates, where our DFT code's match a calculation with all the electrons."}, "notes": ["Sites are numbered by element in the order of the structure's list, and are given only where an element's atoms differ by 0.05 e or more.", "A Bader charge is not an oxidation state: in a salt it's usually smaller, and in an alloy it also counts how the atoms share the space.", "Our own script averages the atoms' charges, and gives any maximum of the density on a bond between two like atoms of a non-metal or metalloid to those atoms.", "The remaining notes are on the crystal's structure and ground state.", "The gap in r²SCAN is typically 20 to 30% too narrow, by our tests."], "structure": {"cell": {"a": 12.031, "b": 3.292, "c": 6.265, "beta": 110.34}, "sites": [["K", "4i", 0.14, 0, 0.5624], ["Li", "4i", 0.3178, 0, 0.0172], ["Zr", "2a", 0, 0, 0], ["O", "4i", 0.1866, 0, 0.1373], ["O", "4i", 0.4834, 0, 0.209]], "relaxed_in": "r²SCAN", "starting_structure": "a calculated one from the Alexandria database"}, "values": {"mean_charges_e": {"K": 0.82, "Li": 0.87, "Zr": 2.58, "O": -1.49}, "charges_of_unlike_sites_e": {"O1": -1.53, "O2": -1.45}, "mean_basin_volumes_Å3": {"K": 18.1, "Li": 2.7, "Zr": 10.3, "O": 16.1}}, "ground_state": {"method": "r²SCAN", "program": "our DFT code", "energy_above_hull_meV_per_atom": 1, "magnetic_order": "none"}, "run_times": {"this_property": ["Our DFT code, r²SCAN single point with Bader charges (9 atoms, 384 k-points): 26 s on 4 vCPUs (Intel Xeon)."]}}